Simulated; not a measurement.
{"formula": "Dy2S3", "space_group": "Pnma", "property": "relaxed structure and ground state", "method": {"name": "PBE0", "program": "our DFT code", "in_general": "The crystal is relaxed with density functional theory in our DFT code, a plane-wave PAW code, using PBE0, a hybrid functional with a quarter of exact exchange, with spin. DFT starts from a learned potential's guess (PET-MAD or PET-OMat) where that lies near the starting structure, and from the starting structure too where the guess goes far. A few collinear magnetic orders are tried wherever a moment survives, and the relaxation keeps the starting symmetry unless such an order lowers it. All this is at 0 K, for perfectly ordered crystals, without zero-point energy, spin–orbit coupling, a Hubbard U or long-range dispersion forces. Here r²SCAN relaxes each crystal first and searches its magnetic orders. PBE0 then relaxes it again on a coarser k-mesh, and its energy is corrected to the usual mesh by the change that r²SCAN shows between the two. In HSE06, where we tested it, that leaves an error of about 2 meV per atom in an insulator, and up to 20 in a metal. Where both functionals give a crystal no moments and a gap of over 0.15 eV, and r²SCAN shows that the coarser mesh displaces its structure, that is corrected in the same way.", "caveats": ["Here k is in the reciprocal axes of the conventional cell. PBE0 is meant for wide gaps. In our tests, those that it put under 5 eV were 0.5 eV too wide on average, though ZnO's and AgCl's were a little too narrow.", "Holding 4f in the core can leave false steps in formation energy against La and Lu, which keep it in the valence. We haven't measured them in PBE0. A frozen 4f shell overstates the lanthanides' contraction. In our r²SCAN tests against measured cells, insulators' volumes were typically 2% too large with Pr or Nd and 1 to 2% too small with Dy to Tm, against 0.5% too large with Y, La or Lu.", "Our PAW files hold the 4f electrons of Dy in the core, as those of a trivalent ion, so its 4f moments and levels are left out unless a method treats that shell by name."]}, "notes": ["Dy is calculated as trivalent, with its 4f electrons held in the core, so their moment and levels are left out. Its PAW file is pslibrary's, regenerated by Quantum ESPRESSO 7.5's atomic code with an added f projector that was set by agreement with VASP.", "Holding 4f in the core can leave false steps in formation energy against La and Lu, which keep it in the valence. We haven't measured them in PBE0. A frozen 4f shell overstates the lanthanides' contraction. In our r²SCAN tests against measured cells, insulators' volumes were typically 2% too large with Pr or Nd and 1 to 2% too small with Dy to Tm, against 0.5% too large with Y, La or Lu."], "structure": {"cell": {"a": 7.288, "b": 3.873, "c": 15.131}, "sites": [["Dy", "4c", 0.1398, 0.25, 0.2047], ["Dy", "4c", 0.2667, 0.25, 0.9575], ["S", "4c", 0.0103, 0.25, 0.3924], ["S", "4c", 0.1514, 0.25, 0.7817], ["S", "4c", 0.3773, 0.25, 0.5678]], "relaxed_in": "PBE0", "starting_structure": "a measured one from the Crystallography Open Database", "before_relaxation": {"space_group": "Pnma", "cell": {"a": 7.284, "b": 3.881, "c": 15.143}, "sites": [["Dy", "4c", 0.1406, 0.25, 0.2043], ["Dy", "4c", 0.2669, 0.25, 0.9571], ["S", "4c", 0.0093, 0.25, 0.3921], ["S", "4c", 0.1499, 0.25, 0.7816], ["S", "4c", 0.3754, 0.25, 0.567]]}}, "values": {"volume_Å3_per_atom": 21.36, "density_g_per_cm3": 6.55, "band_gap_eV": 2.15, "least_direct_gap_eV": 2.18, "magnetic_order_without_4f_moments": "none"}, "measured": ["Measured at an unlisted temperature: a = 7.284 Å, b = 3.881 Å and c = 15.143 Å (Meetsma et al., Acta Crystallographica C, 1991; COD 2000171). The relaxed volume is 0.2% smaller. In the measured cell, the relaxed fractional coordinates put every atom within 0.02 Å of its measured place."], "notes_on_the_results": {"notes": ["Relaxed Dy₂S₃: space group Pnma, 20 atoms in the primitive cell, 21.36 Å³ per atom, 6.55 g/cm³", "Neighbours: Dy1 has 8 S at 2.72 to 3.07 Å. Dy2 has 7 S at 2.71 to 2.88 Å. S1 has 5 Dy at 2.71 to 3.07 Å. S2 has 5 Dy (2 at 2.72, 1 at 2.79 and 2 at 2.88 Å). S3 has 5 Dy (2 at 2.76, 2 at 2.84 and 1 at 2.86 Å). The shortest Dy–Dy distance is 3.85 Å.", "Formation energy: −2.326 eV per atom, from hcp Dy (space group P6_3/mmc, with weak antiferromagnetic 5d moments in PBE0) and orthorhombic S₈ (space group Fddd).", "Magnetism: no moments. Dy's 4f moment is left out, since its 4f electrons are held in the core.", "r²SCAN had relaxed the crystal to 21.45 Å³ per atom.", "Band gap (PBE0): 2.15 eV, indirect, from a point near k = (0.4, 0, 0) to Γ. The least direct gap is 2.18 eV, at Γ. On this structure r²SCAN's gap is 1.02 eV, and its least direct gap is 1.06 eV. Here k is in the reciprocal axes of the conventional cell. PBE0 is meant for wide gaps. In our tests, those that it put under 5 eV were 0.5 eV too wide on average, though ZnO's and AgCl's were a little too narrow."]}, "run_times": {"this_calculation": ["The learned potential PET-OMat, first guess at the structure, which DFT may not use (20 atoms): 9 s on 4 vCPUs (Intel Xeon).", "Our DFT code, r²SCAN single point, 4 runs (20 atoms): from 19 s (18 k-points) to 47 s (96 k-points) on 4 vCPUs (Intel Xeon), summing to 2.3 min.", "Our DFT code, r²SCAN relaxation (20 atoms, 24 k-points, 5 steps): 10 s on 16 vCPUs (Intel Xeon).", "Our DFT code, PBE0 relaxation (20 atoms, 18 k-points, 4 steps): 3.5 min on 16 vCPUs (AMD EPYC).", "Our DFT code, r²SCAN single point with band energies, 2 runs (20 atoms, 24 k-points): 6 s (bands at 22 k-points) and 8 s (bands at 57 k-points) on 16 vCPUs (AMD EPYC).", "Our DFT code, r²SCAN single point with band energies (20 atoms, 24 k-points, bands at 7 k-points): 24 s on 4 vCPUs (Intel Xeon).", "Our DFT code, PBE0 single point with band energies (20 atoms, 32 k-points, bands at 2 k-points): 2.1 min on 32 vCPUs (Intel Xeon).", "Together these used 2.4 vCPU-hours."]}}